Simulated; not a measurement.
{"formula": "Ca5PbTe6", "space_group": "C2/m", "property": "Bader charges", "method": {"name": "r²SCAN+rVV10, with Bader's analysis of the density", "program": "our DFT code", "known_error": "In our tests on over 100 crystals, our DFT code's and VASP's mean charges of an element differed by 0.01 e in the median, and by about 0.3 e at most, in perchlorates, where our DFT code's match a calculation with all the electrons."}, "notes": ["A Bader charge is not an oxidation state: in a salt it's usually smaller, and in an alloy it also counts how the atoms share the space.", "Our own script averages the atoms' charges, and gives any maximum of the density on a bond between two like atoms of a non-metal or metalloid to those atoms.", "The values leave out spin–orbit coupling.", "The remaining notes are on the crystal's structure and ground state.", "The gap in r²SCAN+rVV10 is typically 20 to 30% too narrow, by our tests.", "With spin–orbit coupling a gap in r²SCAN+rVV10 is usually too narrow, so it needn't be nearer the real one than the gap without."], "values": {"mean_charges_e": {"Ca": 1.48, "Pb": 0.83, "Te": -1.37}, "mean_basin_volumes_Å3": {"Ca": 14.9, "Pb": 26.5, "Te": 48.1}}, "structure": {"cell": {"a": 7.815, "b": 13.535, "c": 7.811, "beta": 109.47}, "sites": [["Ca", "2a", 0, 0, 0], ["Ca", "4g", 0, 0.3357, 0], ["Ca", "4h", 0, 0.1674, 0.5], ["Pb", "2d", 0, 0.5, 0.5], ["Te", "4i", 0.2461, 0, 0.7516], ["Te", "8j", 0.2467, 0.1688, 0.247]], "relaxed_in": "r²SCAN+rVV10", "starting_structure": "a calculated one from the Alexandria database"}, "ground_state": {"method": "r²SCAN+rVV10", "program": "our DFT code", "energy_above_hull_meV_per_atom": 11, "magnetic_order": "none"}, "run_times": {"this_property": ["Our DFT code, r²SCAN+rVV10 single point with Bader charges (12 atoms, 5×5×5 k-mesh): 13 s on 16 vCPUs (Intel Xeon)."]}}